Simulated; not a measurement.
{"formula": "TiTa3N4", "space_group": "Pm-3m", "property": "phonon-limited electrical resistivity", "method": {"name": "An attempt at harmonic phonons and their coupling to the electrons by linear response in r²SCAN, without spin–orbit coupling", "program": "dft", "known_error": "In our tests, several metals that have been made had an imaginary phonon in PBEsol, and of the 48 that didn't, three had one in r²SCAN."}, "values": {"resistivity_300K_microohm_cm": null}, "structure": {"cell": {"a": 4.361}, "sites": [["Ti", "1a", 0, 0, 0], ["Ta", "3c", 0, 0.5, 0.5], ["N", "1b", 0.5, 0.5, 0.5], ["N", "3d", 0.5, 0, 0]], "relaxed_in": "r²SCAN", "starting_structure": "an ordered model of a disordered alloy, made by putting other elements into a structure from the Materials Project or the Crystallography Open Database and relaxing it with the learned potential PET-OMat"}, "ground_state": {"method": "r²SCAN", "program": "dft", "energy_above_hull_meV_per_atom": 265, "magnetic_order": "none"}, "notes_on_the_results": {"notes": ["No value is given. In r²SCAN it has an imaginary harmonic phonon, of 26.3i meV at Γ. The crystal may distort, or be held by its atoms' own motion, or the functional may be wrong. Over the three modes of that frequency, N has 69% of the atoms' mean square displacement, Ta 19% and Ti 13%. Of the mean square motion between N and its nearest neighbours (Ta and Ti), 3% is along the bonds and the rest across them. The run stops at the first phonon past about 2.5i meV, so any that it hadn't reached may be more strongly imaginary. Spin–orbit coupling is left out, which may matter with Ta."]}, "run_times": {"this_property": ["r²SCAN single point, 2 runs (8 atoms): 4 s (108 k-points) and 9 s (1,024 k-points) on 4 vCPUs (AMD EPYC).", "r²SCAN relaxation (8 atoms, 500 k-points, 2 steps): 6 s on 4 vCPUs (AMD EPYC).", "r²SCAN DFPT electron–phonon coupling with its ground state, Boltzmann resistivity and Eliashberg equations, stopped early after an imaginary phonon (8 atoms, 9×9×9 k-mesh, 3×3×3 q-mesh): 73 s on 60 vCPUs (AMD EPYC).", "Together these used 74 vCPU-minutes."]}}